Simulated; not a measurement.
{"formula": "Pd8Au2Te", "space_group": "C2/m", "property": "optical response and colour of a metal", "method": {"name": "r²SCAN", "program": "dft", "known_error": "In our tests on 21 metals, its reflectance near 633 nm missed the measured one by 4 percentage points in the median, but by 19 to 28 in copper, TiN and AuAl₂, and in an earlier test by 38 in VN."}, "notes": ["The spectrum is that of independent particles, without local fields or spin–orbit coupling. The free electrons' damping isn't calculated, but taken as 0.1 eV. The transitions between bands are smeared by 0.1 eV, and their lifetimes, which would smooth peaks and dips, are left out.", "A reflectance is a flat surface's at normal incidence, and the colour is that of its mirror reflection in daylight. They and ε are means over polarisations. The film is free-standing and has that mean ε, and the sunlight is AM1.5G. The sphere is far smaller than the wavelength, and a value for a range is a mean over photon energy.", "The lowest plasmon is taken as the first energy at which ε₁ rises through zero with an ε₂ under 2, or under 5 if that zero is sharp."], "structure": {"cell": {"a": 14.291, "b": 4.115, "c": 6.121, "beta": 103.31}, "sites": [["Pd", "4i", 0.0899, 0, 0.4516], ["Pd", "4i", 0.178, 0, 0.9088], ["Pd", "4i", 0.3579, 0, 0.8154], ["Pd", "4i", 0.4579, 0, 0.2704], ["Au", "4i", 0.2753, 0, 0.3596], ["Te", "2a", 0, 0, 0]], "relaxed_in": "r²SCAN", "starting_structure": "a calculated one from the Alexandria database"}, "values": {"unscreened_plasma_energy_of_free_electrons_eV": 4.03, "least_unscreened_plasma_energy_over_polarisations_eV": 3.7, "polarisation_of_plasmon_and_onset": "in the direction in which the crystal conducts best", "lowest_plasmon_eV": null, "interband_onset_eV": null, "reflectance_percent": {"450 nm": 58, "550 nm": 63, "633 nm": 64, "650 nm": 65}, "permittivity_at_633_nm": {"ε1": -9.4, "ε2": 21}, "interband_ε2": {"0.5 eV": 102, "0.75 eV": 63, "1 eV": 44, "1.25 eV": 34, "1.5 eV": 28, "2 eV": 20, "3 eV": 10, "5 eV": 5.6}, "plasmonic_quality_−ε1/ε2_at_633_nm": 0.45, "colour_CIELAB": {"L*": 83, "a*": 0, "b*": 4, "C*": 4}, "sunlight_absorbed_by_an_opaque_piece_percent": 34, "daylight_through_a_10_nm_film_percent": 24, "width_of_hyperbolic_range_eV": 0.0, "absorption_of_a_small_sphere_in_water_um2_per_um3": {"400 to 700 nm": 18, "700 to 1350 nm": 4.2}, "mean_interband_ε2_from_800_to_2500_nm": 49}, "ground_state": {"method": "r²SCAN", "program": "dft", "energy_above_hull_meV_per_atom": 6, "magnetic_order": "none"}, "notes_on_the_results": {"notes": ["The free electrons' plasma energy is 4.03 eV (4.4 at 29° from c, 3.9 at 42° from a and 3.7 along b). The plasmon is given for light polarised in the direction in which the crystal conducts best. That polarisation's ε₁ first rises through zero at 6.06 eV, but with an ε₂ of 4.2 that is too damped to count as a plasmon. With such a loss a zero counts only if its width is under a fifth of its energy, and this one's width is 3.62 eV. That polarisation has no plasmon up to 24 eV.", "For light polarised in the direction in which the crystal conducts best, the ε₂ of the transitions between bands is already over 1 at 0.3 eV, the lowest energy that is looked at, so no onset is given.", "The absorption of a small sphere of it in water has no strong, clear peak between 0.5 and 5 eV, but rises to 80 μm² per μm³ by 5 eV. The sphere's plasmon needs ε₁ near −3.5 and a small ε₂.", "From 6.48 eV to 7.08 eV, ε₁ is negative for one polarisation and positive for another, and that is the widest of several such stretches. But to count as hyperbolic it has to be larger in size than ε₂ in both, and no such range is 0.05 eV wide. Within that stretch it comes nearest at 6.78 eV, where ε is −0.20 + 4.0i along b and 0.20 + 3.9i at 30° from a."]}, "run_times": {"this_property": ["r²SCAN single point with independent-particle optics (11 atoms, 360 k-points, 180-point k-mesh for the optics, 193 bands, k·p interpolation between the k-points): 53 s on 16 vCPUs (AMD EPYC)."]}}